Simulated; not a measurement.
{"formula": "LiH", "space_group": "Fm-3m", "property": "self-trapping of a carrier as a small polaron", "of": {"carrier": "hole"}, "method": {"name": "r²SCAN supercell at one k-point, searched from several distortions in PBEsol, with the carrier's self-interaction avoided by taking its energy from an orbital of the distorted, neutral cell and its forces from a run with a twentieth of it, and corrected for the cell's size", "program": "VASP 6.6.1, with our DFT code for the permittivities, and pydefect 0.10.1 for the correction", "known_error": "In 34 cases in oxides and halides, of which only three were free holes, it agreed with measurement on whether a carrier traps itself."}, "notes": ["A starting distortion around a single atom was calculated for H, and for no other element.", "The remaining notes are on the crystal's structure and ground state.", "The gap in r²SCAN is typically 20 to 30% too narrow, by our tests."], "caution": "The crystal's structure or ground state is in some doubt; see the notes after the results.", "structure": {"cell": {"a": 4.005}, "sites": [["Li", "4a", 0, 0, 0], ["H", "4b", 0.5, 0.5, 0.5]], "relaxed_in": "r²SCAN", "starting_structure": "a measured one, of the deuterated compound, from the Crystallography Open Database"}, "values": {"trapping_energy_eV": 0.0}, "ground_state": {"method": "r²SCAN", "program": "our DFT code", "energy_above_hull_meV_per_atom": 0, "magnetic_order": "none"}, "notes_on_the_results": {"notes": ["The supercell has 96 atoms, and its images lie 9.8 Å apart. In that cell, at one mean-value k-point, away from Γ, VASP relaxed four starting distortions with PBEsol, in which none bound the hole, and then the likeliest of them with r²SCAN. In r²SCAN, at that k-point, the undistorted cell's highest filled orbital is 90% on H and 10% on Li, counting only what lies within spheres about the atoms. The hole's level is the energy of the highest filled orbital of the distorted, neutral cell.", "A localised hole is only metastable, and costs 0.04 eV more than a free one at the valence-band top. So the trapping energy is given as 0, though that cost is within this method's error. Its level lies 2.99 eV above that edge, and the distortion costs 3.03 eV.", "The carrier is shared by two H, which close from 2.83 to 1.15 Å and hold 22% of its orbital each.", "These energies already include pydefect's correction for the cell's small size, mostly for the ions' polarisation beyond it. It lowers the hole's energy by 0.39 eV and deepens its level by 0.79 eV, but those parts depend on the supercell, and only the totals belong to the crystal. The correction uses a high-frequency permittivity of 3.9, and a static permittivity of 13.4.", "The remaining notes are on the crystal's structure and ground state.", "Its volume ends 5% smaller than in the measured structure from which it began, which is beyond the usual error."]}, "run_times": {"this_property": ["Our DFT code, r²SCAN single point (2 atoms, 8×8×8 k-mesh): 3 s on 4 vCPUs (Intel Xeon).", "Our DFT code, r²SCAN DFPT Γ-point phonons, permittivity and Born charges with their ground state (2 atoms, 8×8×8 k-mesh, 12×12×12 k-mesh for the density and further k-points of its own for the field's response): 8 s on 4 vCPUs (Intel Xeon).", "pydefect, finite-size charge corrections, 3 runs: 2 to 3 s each on 4 vCPUs (Intel Xeon), summing to 8 s."]}}